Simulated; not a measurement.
{"formula": "Al4C3", "space_group": "R-3m", "property": "point defect", "of": {"defect": "P on C's site", "site": ["C", "3a", 0, 0, 0]}, "method": {"name": "r²SCAN supercell at one k-point, searched from several starting structures in PBEsol, corrected for its size, and set against HSE06's band edges", "program": "VASP 6.6.1, with our DFT code for the band edges and the permittivity, and pydefect 0.10.1 for the correction", "known_error": "Twenty donors' levels were 0.15 eV from measured ones on average, but the seven deeper than 0.1 eV were 0.4 off and the worst 1.4; formation energies were 0.5 eV off for Schottky and Frenkel pairs, nearly all in halides, and a like calculation of neutral oxygen vacancies was 0.8 eV off."}, "notes": ["Aligned by the mean electrostatic potential, HSE06's valence-band top lies 0.50 eV below r²SCAN's, and its conduction-band bottom 0.04 eV below r²SCAN's, whose gap is 1.70 eV with the supercell's settings. Unless it is said below, a deep level stays put while those edges move, so its depth changes by that edge's shift.", "The remaining notes are on the crystal's structure and ground state.", "The gap in r²SCAN is typically 20 to 30% too narrow, by our tests."], "caution": "Some of these results are doubtful; see the notes after them.", "structure": {"cell": {"a": 3.337, "c": 24.948}, "sites": [["Al", "6c", 0, 0, 0.1301], ["Al", "6c", 0, 0, 0.2935], ["C", "3a", 0, 0, 0], ["C", "6c", 0, 0, 0.2168]], "relaxed_in": "r²SCAN", "starting_structure": "a measured one from the Crystallography Open Database"}, "values": {"host_band_gap_eV": 2.16, "stable_charges": [1, 0], "transition_levels": [{"charges": "+1/0", "above_valence_band_eV": 2.09, "below_conduction_band_eV": 0.07, "kind": "probably a shallow donor"}], "formation_energy_with_fermi_level_at_valence_band_top_eV": {"+1": -0.15, "0": 1.93}, "formation_energy_with_fermi_level_in_mid_gap_eV": 0.92, "growth_for_these_energies": {"favours_the_defect": "most", "chemical_potentials_from_elements_at_0_K_eV": {"P": -1.49, "C": -0.51}, "in_equilibrium_with": ["elemental Al", "solid AlP from the Materials Project"]}, "unpaired_electrons": {"+1": 0, "0": 1}}, "ground_state": {"method": "r²SCAN", "program": "our DFT code", "energy_above_hull_meV_per_atom": 0, "magnetic_order": "none"}, "notes_on_the_results": {"notes": ["Charges from +1 to −1 were calculated, in a supercell of 63 atoms whose images lie 9.8 Å apart. There, at one k-point, VASP relaxed nine defect structures with PBEsol, and then, with r²SCAN, the best at each charge that the defect held. A relaxation stops, often at its first step in the second functional, once it is predicted to gain under 4 meV more in the first or 8 meV in the second, and that gain is counted. One that runs out of steps may have up to 50 meV left. The size correction (after Kumagai and Oba) uses a static permittivity of 15.3 to 17.1 by axis. Of two sites it is on the one that is lowest at a charge of +1, by 1.14 eV in PBEsol. Its other charges were started only there, and on another site its levels may differ.", "At a charge of 0 the electron has a wide orbital made of the band's own states, so that electron's energy is counted from the conduction-band bottom, and moves with it from r²SCAN to HSE06.", "At a charge of +1, it has 6 Al at 2.40 Å, where C had 6 Al at 2.17 Å. At a charge of 0, with one unpaired electron, it has 6 Al at 2.41 Å, where C had 6 Al at 2.17 Å.", "With the Fermi level at the valence-band top, the formation energy is 4.34 eV at a charge of −1. By these runs that charge is never stable, and in a larger cell the defect may not keep it.", "With the Fermi level less than 0.15 eV above the valence-band top its energy is below zero, so it would form until it had pushed the Fermi level back.", "The level (+1/0) is probably shallow, since nearly all of its depth is the correction for the cell's size. Only the nearest neighbours are listed, so longer bonds may be left out."]}, "run_times": {"this_property": ["Our DFT code, r²SCAN single point (7 atoms, 121 k-points): 3 s on 4 vCPUs (AMD EPYC).", "Our DFT code, HSE06 single point with band energies (7 atoms, 121 k-points, bands at 3 k-points): 17 s on 16 vCPUs (AMD EPYC).", "Our DFT code, r²SCAN single point with band energies (7 atoms, 432 k-points, bands at 4 k-points): 2 s on 4 vCPUs (AMD EPYC).", "Our DFT code, r²SCAN DFPT Γ-point phonons, permittivity and Born charges with their ground state (7 atoms, 256 k-points, 256-point k-mesh for the field's response in a reduced basis): 94 s on 16 vCPUs (Intel Xeon).", "pydefect, finite-size charge corrections, 9 runs: 2 to 3 s each on 4 vCPUs (AMD EPYC), summing to 23 s.", "Its runs, timed or not, include those on the perfect crystal, and any on an element, but not those behind its hull of competing phases."]}}